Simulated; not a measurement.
{"formula": "CaTcO3", "space_group": "Pnma", "property": "effective masses", "method": {"name": "r²SCAN without spin–orbit coupling or phonons, as the bare bands' conductivity masses, averaged over each edge's carriers at 300 K", "program": "The DFT code and BoltzTraP2 26.3.1", "known_error": "We have no test on magnets or on bands as narrow as its holes', whose masses depend strongly on the functional, and whose real carriers often hop as small polarons."}, "notes": ["A carrier's mass is the harmonic mean over directions.", "The distance to the next band is the least at one k-point, among the states within 0.1 eV of the edge.", "The moments are held in their order, which a real crystal may have lost at 300 K. Another order, even of nearly the same energy, can halve or double a heavy mass.", "Coordinates of k are in the reciprocal axes of the conventional cell.", "The remaining notes are on the crystal's structure and ground state.", "r²SCAN can choose the wrong magnetic order, or give one to a crystal that really has none."], "caution": "Some of these results are doubtful; see the notes after them.", "structure": {"cell": {"a": 5.559, "b": 7.723, "c": 5.397}, "sites": [["Ca", "4c", 0.0539, 0.25, 0.4869], ["Tc", "4a", 0, 0, 0], ["O", "4c", 0.4728, 0.25, 0.5925], ["O", "8d", 0.2041, 0.5476, 0.7007]], "relaxed_in": "r²SCAN", "starting_structure": "a measured one from the Crystallography Open Database"}, "values": {"electron_mass_mₑ": 0.68, "electron_masses_by_direction_mₑ": {"along b": 0.57, "along a": 0.73, "along c": 0.78}, "electron_density_of_states_mass_mₑ": 2.4, "effective_density_of_conduction_states_at_300_K_per_cm3": 9.1e+19, "conduction_bottom_at": "near k = (0.23, 0, 0.23)", "distance_to_the_next_conduction_band_of_its_spin_eV": 0.0, "hole_mass_mₑ": 3.8, "hole_masses_by_direction_mₑ": {"along b": 3.1, "along a": 4.1, "along c": 4.6}, "hole_density_of_states_mass_mₑ": 12, "effective_density_of_valence_states_at_300_K_per_cm3": 1e+21, "valence_top_at": "near k = (0.37, 0.04, 0.36)", "distance_to_the_next_valence_band_of_its_spin_eV": 0.0}, "ground_state": {"method": "r²SCAN", "program": "dft", "energy_above_hull_meV_per_atom": 0, "magnetic_order": "antiferromagnetic"}, "notes_on_the_results": {"notes": ["The gap of these bands, 1.36 eV, is well under HSE06's, 2.59, so their edges may be other states than the real ones, or have other shapes.", "The remaining notes are on the crystal's structure and ground state.", "Without a U, the gap in r²SCAN of a compound with moments on an open d shell can be several times too narrow."]}, "run_times": {"this_property": ["r²SCAN single point with band energies, 7 runs (20 atoms, 180 k-points, spin-polarised): from 15 s (bands at 2 k-points) to 87 s (bands at 320 k-points) on 16 vCPUs, summing to 4.7 min.", "BoltzTraP2, band interpolation and Boltzmann transport (20 atoms, 18 bands, 633 irreducible k-points): 37 s on 4 vCPUs (AMD EPYC).", "Together these used 77 vCPU-minutes."]}}